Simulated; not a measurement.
{"formula": "Ag2AlSbTe4", "space_group": "I-4", "property": "second-order optical susceptibility", "method": {"name": "r²SCAN perturbation theory to third order, for the electrons at low frequency with the ions held, on the structure from r²SCAN+rVV10", "program": "The DFT code, with our own scripts for the figures over directions", "known_error": "In our tests on CdTe, ZnGeP₂, GaAs and ZnO, whose gaps in r²SCAN are under 1.5 eV, the largest entries were 1.2, 1.2, 1.35 and 3.2 times those measured with infrared light (ZnO's by Zu et al., arXiv:2304.14532), and a smaller entry was far rougher."}, "notes": ["The response has local fields but no excitons, and keeps r²SCAN's own gap, which is about 1.0 eV on its k-mesh, though a mesh can miss the band edges.", "d is half of χ⁽²⁾, in Voigt's notation with x, y and z along a, b and c. Symmetry, and Kleinman's at low frequency, gives the entries that aren't listed, and all change sign in the inverted crystal.", "A powder's d is Kurtz and Perry's root mean square over orientations, which ignores phase matching. The largest d is a size, without its sign.", "The values leave out spin–orbit coupling.", "The remaining notes are on the crystal's structure and ground state.", "r²SCAN+rVV10 puts Cu's and Ag's filled d levels too high, so such a compound's gap is typically 0.6 to 1.1 eV too narrow, and can close.", "With spin–orbit coupling a gap in r²SCAN+rVV10 is usually too narrow, so it needn't be nearer the real one than the gap without."], "caution": "The crystal's structure or ground state is in some doubt; see the notes after the results.", "values": {"powder_d_pm_per_V": 95.8, "largest_d_with_pump_and_harmonic_polarised_alike_pm_per_V": 131, "light_polarised_for_that_d": "at θ = 55° from z and φ = −33° from x", "d_pm_per_V": {"d14": -104, "d31": 44.3}, "refractive_indices_for_light_polarised": {"across c": 3.29, "along c": 3.333}, "miller_ratio_pm_per_V": 0.098}, "structure": {"cell": {"a": 6.465, "c": 12.782}, "sites": [["Ag", "2a", 0, 0, 0], ["Ag", "2c", 0, 0.5, 0.25], ["Al", "2b", 0, 0, 0.5], ["Sb", "2d", 0, 0.5, 0.75], ["Te", "8g", 0.2242, 0.2533, 0.3861]], "relaxed_in": "r²SCAN+rVV10", "starting_structure": "a calculated one from the Alexandria database"}, "ground_state": {"method": "r²SCAN+rVV10", "program": "dft", "energy_above_hull_meV_per_atom": 121, "magnetic_order": "none"}, "notes_on_the_results": {"notes": ["Miller's ratio is the powder's d over the cube of the mean linear susceptibility. The run bounds its own numerical error at 0.02 pm/V in an entry of d.", "The remaining notes are on the crystal's structure and ground state.", "In a separate calculation of its elastic constants at 0 K, a strain lowered the structure's energy, so it came out mechanically unstable. These values are for it undistorted."]}, "run_times": {"this_property": ["r²SCAN DFPT Raman tensors and χ⁽²⁾ with their ground state (8 atoms, 4×4×4 k-mesh, 6×6×6 k-mesh for the density and further k-points of its own for the field's response): 9.1 min on 16 vCPUs (Intel Xeon)."]}}